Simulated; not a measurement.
{"formula": "Sr6InSi2", "space_group": "Immm", "property": "orbital make-up of the electronic states", "method": {"name": "r²SCAN, with Löwdin's projections of the states", "program": "our DFT code", "known_error": "In our tests on 61 crystals, our DFT code and VASP agreed within 0.05 eV on a centre and 1 point on a share nine times in ten, but another choice of orbitals often changes a share by 10 to 60% of itself, and typically moves a centre by 0.1 eV, or by 0.3 for an early metal's d and 0.7 for a metal's p."}, "notes": ["Our DFT code projects the states on free atoms' orbitals, made orthogonal by Löwdin's method, and our own script averages over energy, so counts and shares are approximate.", "A shell's centre is the mean energy of the middle 80% of its filled states, over all its element's atoms, and its marks are the means around their 10% and 90% points. Its count includes its share of the bonds, so a formally empty shell has one too.", "Energies are from the Fermi level, and states are counted down to −17 eV. A shell may have gaps between its marks, so its centre is a mean and needn't be a level. Weight in a distant band can pull a mark far out, and the centre too.", "Densities of states are of both spins, and are converged to about 5%, except beside narrow peaks and in dips. Those at the Fermi level are averaged over about 0.1 eV, so beside a steep edge they take in its tail.", "The rest of the states lies in shells that aren't named, such as most elements' outer s, or in no orbital, as between the atoms. Most metals' empty p shells aren't projected on, so their neighbours' counts and shares take in part of that weight.", "The empty d shell of Sr is projected on for the shares, and not for the counts.", "The d shell of Sr is wide enough to take in part of the neighbours' states, so its weight at the Fermi level can be too high.", "These states are calculated without spin–orbit coupling, which would split In 5p."], "caution": "The crystal's structure or ground state is in some doubt; see the notes after the results.", "values": {"filled_shells": {"In 5s": {"electrons_per_atom": 1.7, "centre_eV": -4.75, "lower_mark_eV": -5.1, "upper_mark_eV": -2.9}, "In 5p": {"electrons_per_atom": 3.4, "centre_eV": -0.66, "lower_mark_eV": -2.0, "upper_mark_eV": -0.1}, "Si 3p": {"electrons_per_atom": 4.0, "centre_eV": -1.33, "lower_mark_eV": -2.8, "upper_mark_eV": -0.3}}, "states_at_the_fermi_level_per_eV_per_atom": 0.65, "mean_states_per_eV_per_atom_in_ranges_from_the_fermi_level": {"−1.5 to 0 eV": 0.84, "−0.3 to 0 eV": 1.03, "0 to 0.3 eV": 0.31, "0 to 1.5 eV": 0.49}, "shares_at_the_fermi_level_percent": {"Sr 4d": 54, "Si 3p": 20, "In 5p": 18, "the rest": 8}, "states_at_the_fermi_level_per_eV_per_atom_of_its_element": {"Sr 4d": 0.52, "In 5s": 0.016, "In 5p": 1.03, "Si 3p": 0.59}}, "structure": {"cell": {"a": 10.576, "b": 10.862, "c": 11.458}, "sites": [["Sr", "8l", 0, 0.1935, 0.2459], ["Sr", "8m", 0.3202, 0, 0.3343], ["Sr", "8n", 0.2788, 0.1794, 0], ["In", "2a", 0, 0, 0], ["In", "2c", 0.5, 0.5, 0], ["Si", "4g", 0, 0.3289, 0], ["Si", "4j", 0.5, 0, 0.1062]], "relaxed_in": "r²SCAN", "starting_structure": "a calculated one from the Alexandria database"}, "ground_state": {"method": "r²SCAN", "program": "our DFT code", "energy_above_hull_meV_per_atom": 54, "magnetic_order": "ferromagnetic"}, "notes_on_the_results": {"notes": ["Within 1.5 eV of the Fermi level the density of states, per eV and atom and averaged over about 0.1 eV, is highest (1.22) at −0.30 eV. It stays above half of that from −1.48 to +0.03 eV. Within 1.5 eV of the Fermi level it is lowest (0.18) at +0.30 eV.", "The remaining notes are on the crystal's structure and ground state.", "DFT often gives a metal weak moments that the real one lacks, so this one's may not be real."]}, "run_times": {"this_property": ["Our DFT code, r²SCAN single point with density of states, 2 runs (18 atoms, 5×5×5 k-mesh, 9×9×9 k-mesh for the density of states, spin-polarised): 3.2 to 3.6 min each on 16 vCPUs (AMD EPYC).", "Of these, the runs added for the analysis of the shells (methods run: r²SCAN) used 51 vCPU-minutes.", "Of these, the runs added for the analysis of the Fermi level (methods run: r²SCAN) used 58 vCPU-minutes.", "A calculation may also rest on runs that weren't added for it."]}}